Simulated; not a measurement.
{"formula": "BaYAgSe3", "space_group": "Cmcm", "property": "point defect", "of": {"defect": "Ag vacancy"}, "method": {"name": "HSE06 supercell at one k-point, with the atoms held where r²SCAN+rVV10 left them after a search in PBEsol, and corrected for its size", "program": "VASP 6.6.1, with our DFT code for the band gap and the permittivities, and pydefect 0.10.1 for the correction", "known_error": "This sort of defect wasn't checked systematically, but donors' levels deeper than 0.1 eV were 0.3 eV from measured ones on average, and anion vacancies' 0.5 eV."}, "notes": ["Charges from +1 to −1 were calculated, in a supercell of 48 atoms whose images lie 9.5 Å apart. There, at one mean-value k-point, away from Γ, VASP relaxed six defect structures with PBEsol, and then, with r²SCAN+rVV10, the best at each charge that the defect held. A relaxation stops, often at its first step in the second functional, once it is predicted to gain under 4 meV more in the first or 8 meV in the second, and that gain is counted. One that runs out of steps may have up to 50 meV left. The size correction (after Kumagai and Oba) uses a static permittivity of 12.8 to 16.5 by axis.", "A shallow level's depth isn't the hybrid's own, since the model takes its mass and permittivity from the study in r²SCAN.", "The remaining notes are on the crystal's structure and ground state.", "r²SCAN+rVV10 puts Cu's and Ag's filled d levels too high, so such a compound's gap is typically 0.6 to 1.1 eV too narrow, and can close."], "caution": "Some of these results are doubtful; see the notes after them.", "values": {"host_band_gap_eV": 2.07, "stable_charges": [0, -1], "transition_levels": [{"charges": "0/-1", "above_valence_band_eV": 0.03, "below_conduction_band_eV": 2.04, "kind": "shallow acceptor"}]}, "structure": {"cell": {"a": 4.253, "b": 14.098, "c": 10.678}, "sites": [["Ag", "4c", 0, 0.4682, 0.25], ["Ba", "4c", 0, 0.7503, 0.25], ["Y", "4a", 0, 0, 0], ["Se", "4c", 0, 0.0787, 0.25], ["Se", "8f", 0, 0.3629, 0.0494]], "relaxed_in": "r²SCAN+rVV10", "starting_structure": "a measured one from the Crystallography Open Database"}, "ground_state": {"method": "r²SCAN+rVV10", "program": "our DFT code", "energy_above_hull_meV_per_atom": 0, "magnetic_order": "none"}, "notes_on_the_results": {"notes": ["VASP then ran HSE06 on two of the defect's structures and on the perfect cell, with the atoms held. Those are the states that were stable in r²SCAN or might become so, and the hybrid hasn't tested any other charge. The valence-band top is the perfect cell's highest level, moved by r²SCAN's step from its k-point to the true top, and the gap of 2.1 eV is HSE06's by our DFT code.", "As the Fermi level rises through the gap, the defect's charge goes from 0 to −1. (0/−1) is shallow: no deeper state of its hole was found, and a hydrogen-like model with a calculated band mass of 0.52 free-electron masses binds it by roughly 0.031 eV. No positive state was found to be stable in the gap.", "Counting from the valence-band top, the study from r²SCAN+rVV10's energies, in the same gap, has (0/−1) shallow, about 0.031 eV from the valence-band top by a hydrogen-like model.", "At a charge of −1, its 4 nearest Se (at first 2.61 to 2.64 Å away) move about 0.1 Å inwards.", "In HSE06 some of the charge is in a band at a charge of 0, so that state is left out.", "These further numbers aren't settled. A state at a charge of 0 isn't counted, since some of the charge is in a band. If it is counted, then by HSE06's own states, at 0 and −1, (0/−1) lies 0.03 eV inside the valence band. The energy of so spread a hole depends on the cell. At its one k-point, the perfect crystal's highest filled level lies 0.24 eV below the valence-band top, and the hole gains up to 0.10 eV by exchange with itself."]}, "run_times": {"this_property": ["Our DFT code, r²SCAN single point, 2 runs (12 atoms): 15 s (48 k-points) and 25 s (144 k-points) on 4 vCPUs (AMD EPYC).", "Our DFT code, r²SCAN single point with band energies (12 atoms, 48 k-points, bands at 52 k-points): 10 s on 16 vCPUs (AMD EPYC).", "Our DFT code, r²SCAN single point with band energies, 2 runs (12 atoms): 11 s (48 k-points, bands at 8 k-points) and 13 s (81 k-points, bands at 4 k-points) on 4 vCPUs (AMD EPYC).", "Our DFT code, HSE06 single point (12 atoms, 48 k-points): 1.8 min on 16 vCPUs (AMD EPYC).", "Our DFT code, r²SCAN DFPT Γ-point phonons, permittivity and Born charges with their ground state (12 atoms, 81 k-points, further k-points of its own for the field's response): 76 s on 16 vCPUs (AMD EPYC).", "pydefect, finite-size charge corrections, 6 runs: 2 to 3 s each on 4 vCPUs, summing to 14 s.", "Its runs, timed or not, include those on the perfect crystal, and the semilocal search for the defect's structures."]}}